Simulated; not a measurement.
{"formula": "Nb2O2(SO4)3", "space_group": "Pna2_1", "property": "point defect", "of": {"defect": "O vacancy", "site": ["O", "4a", 0.1234, 0.6497, 0.2348]}, "method": {"name": "DD-RSH-CAM supercell at one k-point, with the atoms held where r²SCAN left them after a search in PBEsol, and corrected for its size", "program": "VASP 6.6.1, with our DFT code for the band gap and the permittivities, and pydefect 0.10.1 for the correction", "known_error": "Seven anion vacancies' levels were 0.2 eV from measured ones on average."}, "notes": ["VASP then ran DD-RSH-CAM on three of the defect's structures and on the perfect cell, with the atoms held. Those are the states that were stable in r²SCAN or might become so, and the hybrid hasn't tested any other charge. The valence-band top is the perfect cell's highest level, moved by r²SCAN's step from its k-point to the true top, and the gap of 7.1 eV is DD-RSH-CAM's by our DFT code. DD-RSH-CAM's share of exact exchange falls from 100% at short range to 33% at long range, which is the inverse of the crystal's electronic permittivity, and is half way between at 0.4 Å. Where a band edge is made of d levels whose shell isn't full, DD-RSH-CAM's gap can be far too wide: by 1 to 3 eV in the monoxides from MnO to NiO (Liu et al., 2020, J. Phys.: Condens. Matter 32, 015502). In our tests it is 0.7 eV too wide in TiO₂, whose shell is empty, and in LiCoO₂, whose cobalt has no moment, it is 6.5 eV where HSE06 gives 4.2.", "Each charge's spin was chosen at a k-point that splits degenerate levels, and in PBEsol unless another came close there, so a higher one may be the true one.", "The remaining notes are on the crystal's structure and ground state.", "In a wide-gap oxide of Ti, V, Nb, Ta, Mo or W, the gap in r²SCAN is typically 0 to 15% below the measured edge of absorption, by our tests."], "caution": "Some of these results are doubtful; see the notes after them.", "values": {"host_band_gap_eV": 7.09, "stable_charges": [2, 1, 0], "transition_levels": [{"charges": "+2/+1", "above_valence_band_eV": 3.1, "below_conduction_band_eV": 3.99}, {"charges": "+1/0", "above_valence_band_eV": 4.56, "below_conduction_band_eV": 2.52}]}, "structure": {"cell": {"a": 9.964, "b": 11.889, "c": 8.686}, "sites": [["Nb", "4a", 0.0646, 0.1242, 0], ["Nb", "4a", 0.1193, 0.6205, 0.0459], ["S", "4a", 0.0542, 0.1392, 0.4323], ["S", "4a", 0.1675, 0.496, 0.6546], ["S", "4a", 0.2413, 0.3562, 0.1101], ["O", "4a", 0.0074, 0.0389, 0.5185], ["O", "4a", 0.0386, 0.7667, 0.9661], ["O", "4a", 0.0533, 0.4615, 0.5463], ["O", "4a", 0.0581, 0.1161, 0.2694], ["O", "4a", 0.0691, 0.1312, 0.8069], ["O", "4a", 0.1141, 0.5739, 0.7689], ["O", "4a", 0.1234, 0.6497, 0.2348], ["O", "4a", 0.1282, 0.8218, 0.5386], ["O", "4a", 0.137, 0.281, 0.0421], ["O", "4a", 0.1869, 0.1733, 0.4917], ["O", "4a", 0.2121, 0.4693, 0.0445], ["O", "4a", 0.2368, 0.3996, 0.7109], ["O", "4a", 0.2425, 0.3546, 0.2736], ["O", "4a", 0.2459, 0.0627, 0.0427]], "relaxed_in": "r²SCAN", "starting_structure": "a measured one from the Crystallography Open Database"}, "ground_state": {"method": "r²SCAN", "program": "our DFT code", "energy_above_hull_meV_per_atom": 0, "magnetic_order": "none"}, "notes_on_the_results": {"notes": ["Charges from +2 to −2 were calculated, in a supercell of 76 atoms whose images lie 8.7 Å apart. There, at one mean-value k-point, away from Γ, VASP relaxed twelve defect structures with PBEsol, and then, with r²SCAN, the best at each charge that the defect held. A relaxation stops, often at its first step in the second functional, once it is predicted to gain under 4 meV more in the first or 8 meV in the second, and that gain is counted. One that runs out of steps may have up to 50 meV left. The size correction (after Kumagai and Oba) uses a static permittivity of 5.2 to 10.8 by axis. Of two sites it is on the one that is lowest at a charge of +2, by 2.44 eV in PBEsol. Its other charges were started only there, and on another site its levels may differ. Of the 14 sites that O has, only three were calculated.", "As the Fermi level rises through the gap, the defect's charge goes from +2 to +1, then 0. (+2/+1) lies 3.10 eV above the valence-band top and 3.99 eV below the conduction-band bottom. (+1/0) lies 4.56 eV above the valence-band top and 2.52 eV below the conduction-band bottom. No negative state was found to be stable in the gap.", "Counting from the valence-band top, the study from r²SCAN's energies, in HSE06's gap of 4.7 eV, has (+2/+1) at 2.59 eV; (+1/0) at 3.63 eV. That puts (+2/+1) 2.16 eV and (+1/0) 1.12 eV below HSE06's conduction-band bottom.", "At a charge of +2, its nearest Nb (at first 1.68 Å away) moves about 0.7 Å outwards. At a charge of +1, with one unpaired electron and 89% of the atoms' spin on one Nb, its nearest Nb (at first 1.68 Å away) moves about 0.6 Å outwards. At a charge of 0, with two unpaired electrons and 95% of the atoms' spin on one Nb, its nearest Nb (at first 1.68 Å away) moves about 0.55 Å outwards.", "At a charge of +2, DD-RSH-CAM leaves a force of 2.2 eV/Å, net of any in the perfect cell, on an atom, so that state might gain up to some tenths of an eV by relaxing.", "It didn't settle on every site, so a lower one may have been missed."]}, "run_times": {"this_property": ["Our DFT code, r²SCAN DFPT permittivity and Born charges with their ground state (76 atoms, 12 k-points, further k-points of its own for the field's response): 1.9 min on 16 vCPUs (Intel Xeon).", "Our DFT code, RPA@r²SCAN dielectric matrix at one q-point with its ground state (76 atoms, 1 k-point, 4,292 empty bands, 100 eV screening cutoff): 6.7 min on 16 vCPUs (Intel Xeon).", "Our DFT code, DD-RSH-CAM single point (76 atoms, 4 k-points): 5.5 min on 32 vCPUs (Intel Xeon).", "Our DFT code, DD-RSH-CAM's screened stand-in single point with band energies (76 atoms, 4 k-points, bands at 3 k-points): 7.0 min on 32 vCPUs (Intel Xeon).", "Our DFT code, r²SCAN single point (76 atoms, 12 k-points): 90 s on 4 vCPUs (Intel Xeon Platinum 8124M).", "Our DFT code, HSE06 single point with band energies (76 atoms, 4 k-points, bands at 3 k-points): 6.2 min on 32 vCPUs (Intel Xeon).", "Our DFT code, r²SCAN single point with band energies (76 atoms, 24 k-points, bands at 4 k-points): 94 s on 4 vCPUs (Intel Xeon 6975P-C).", "Our DFT code, r²SCAN DFPT Γ-point phonons, permittivity and Born charges with their ground state (76 atoms, 12 k-points, further k-points of its own for the field's response): 11 min on 16 vCPUs (Intel Xeon 6975P-C).", "pydefect, finite-size charge corrections, 15 runs: 2 to 3 s each on 4 vCPUs, summing to 39 s.", "Its runs, timed or not, include those on the perfect crystal, and the semilocal search for the defect's structures."]}}